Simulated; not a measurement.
{"series": "Films of AuIn2 (space group Fm-3m) with diffuse faces", "what_changes": "the face and the current's direction", "about": "These values are gathered from the members' own records, and the series may have further members that aren't given here. A pair of members is compared in the methods that have both. The methods disagree on it if two put it in opposite orders, each by more than any stated margin, and it's otherwise too close to tell if one is within that margin. Signs are counted likewise. A percentage is null where the mean size is within the margin. Agreement between methods doesn't show that they're right.", "quantities": [{"quantity": "the resistivity at 10 nm and 295 K, in µΩ cm", "methods_and_checks": ["Plane-wave PAW DFT, on perfect crystals, each at its functional's own 0 K lattice. Each film or square line is a flawless single crystal at 295 K, with the bulk's bands, and with walls that are assumed to scatter every electron diffusely. Grain boundaries, liners, surface states and confinement are left out, so the narrowest widths only show that model's limit. It's solved in the relaxation-time approximation, in which each state takes the transport time of the nearest patch of the Fermi surface in the bulk's full Boltzmann solution for scattering by phonons. A mean is over 192 evenly spread orientations, as for long grains in series. This model passed its lab check on elemental metals' films. With diffuse faces the main method differed from 16 measured rises in resistivity of thin single-crystal films, of 6 elemental metals and nearly all from one laboratory, by 39% on average (12 too low), where our limit for passing is 50%, and gave about half of the one magnet's. It differed from 12 less certain values by a factor of 1.5 on average. An earlier study of this model missed a stricter limit on more films. Lines are unchecked. No compound has a firm check. The indices count a conventional cell whose a, b and c are 6.57, 6.57 and 6.57 Å."], "members": [{"member": "(001), with the current along [110]", "r²SCAN": 13.0, "PBEsol": 12.6, "RPBE": 14.6, "r²SCAN with spin–orbit coupling": 13.9}, {"member": "(001), with the current at right angles to [110]", "r²SCAN": 13.0, "PBEsol": 12.6, "RPBE": 14.6, "r²SCAN with spin–orbit coupling": 13.9}, {"member": "(110), with the current along [1-10]", "r²SCAN": 12.8, "PBEsol": 13.1, "RPBE": 16.4, "r²SCAN with spin–orbit coupling": 13.8}, {"member": "(110), with the current at right angles to [1-10]", "r²SCAN": 12.3, "PBEsol": 12.2, "RPBE": 14.5, "r²SCAN with spin–orbit coupling": 13.2}, {"member": "(111), with the current along [10-1]", "r²SCAN": 13.8, "PBEsol": 13.8, "RPBE": 16.4, "r²SCAN with spin–orbit coupling": 15.1}, {"member": "(111), with the current at right angles to [10-1]", "r²SCAN": 13.8, "PBEsol": 13.8, "RPBE": 16.4, "r²SCAN with spin–orbit coupling": 15.1}], "agreement": {"margin": 0.1, "all methods": {"on_each_member's_sign": {"agree": 6, "disagree": 0}, "on_each_pair's_order": {"agree": 7, "disagree": 2, "too_close_to_tell": 6}}, "PBEsol against r²SCAN": {"on_each_member's_sign": {"agree": 6, "disagree": 0}, "on_each_pair's_order": {"agree": 11, "disagree": 2, "too_close_to_tell": 2}, "mean_difference": -0.1, "mean_absolute_difference_as_percent_of_the_mean_size": 1.5, "mean_absolute_difference_in_changes_between_members_as_percent_of_their_mean_size": 45.7}, "RPBE against r²SCAN": {"on_each_member's_sign": {"agree": 6, "disagree": 0}, "on_each_pair's_order": {"agree": 7, "disagree": 2, "too_close_to_tell": 6}, "mean_difference": 2.37, "mean_absolute_difference_as_percent_of_the_mean_size": 18.0, "mean_absolute_difference_in_changes_between_members_as_percent_of_their_mean_size": 127.6}, "r²SCAN with spin–orbit coupling against r²SCAN": {"on_each_member's_sign": {"agree": 6, "disagree": 0}, "on_each_pair's_order": {"agree": 11, "disagree": 0, "too_close_to_tell": 4}, "mean_difference": 1.05, "mean_absolute_difference_as_percent_of_the_mean_size": 8.0, "mean_absolute_difference_in_changes_between_members_as_percent_of_their_mean_size": 31.4}}}]}